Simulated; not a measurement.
{"formula": "PbBiInCl6", "space_group": "P-31c", "property": "refractive index and optical absorption", "method": {"name": "r²SCAN with spin–orbit coupling, by independent particles, with the shift that would give HSE06's gap without the coupling, and without excitons, local fields or phonons", "program": "dft", "known_error": "In our tests it missed 15 measured gaps of compounds of Tl, Pb or Bi by 0.4 eV on average, mostly too low, and eight refractive indices were 4% too high."}, "notes": ["Each transition is smeared by 0.1 eV, which limits how well an onset is placed.", "In our tests on five halides of Tl or Pb, HSE06's gap with the coupling was 0.4 to 1.0 eV narrower than the measured one.", "The remaining notes are on the crystal's structure and ground state.", "Without spin–orbit coupling, the gap in r²SCAN+rVV10 of a compound of Pb, Bi or Po can be far wider than the real one, as it is in PbTe and Bi₂Te₃.", "With spin–orbit coupling a gap in r²SCAN+rVV10 is usually too narrow, so it needn't be nearer the real one than the gap without."], "caution": "Some of these results are doubtful; see the notes after them.", "structure": {"cell": {"a": 7.306, "c": 12.805}, "sites": [["Pb", "2c", "1/3", "2/3", 0.25], ["Bi", "2d", "2/3", "1/3", 0.25], ["In", "2b", 0, 0, 0], ["Cl", "12i", 0.0181, 0.3731, 0.6275]], "relaxed_in": "r²SCAN+rVV10", "starting_structure": "a calculated one from the Alexandria database"}, "values": {"refractive_index_at_long_wavelengths": 2.11, "electronic_permittivity": 4.46, "refractive_index_at_589_nm": 2.34, "refractive_index_at_589_nm_by_polarisation": {"across c": 2.33, "along c": 2.36}, "birefringence_at_long_wavelengths": 0.028, "birefringence_at_589_nm": 0.033, "abbe_number": null, "onset_of_direct_absorption_at_1_per_μm_eV": 2.14, "onset_above_band_gap_eV": 0.05, "onset_of_direct_absorption_at_10_per_μm_eV": 2.72, "direct_absorption_at_589_nm_per_μm": 0.7, "efficiency_of_an_ideal_solar_cell_0.5_μm_thick_by_direct_absorption_percent": 18.7}, "ground_state": {"method": "r²SCAN+rVV10", "program": "dft", "energy_above_hull_meV_per_atom": 110, "magnetic_order": "none"}, "notes_on_the_results": {"notes": ["Every transition is moved up by 0.43 eV, which without the coupling would make the least direct gap 2.89 eV, as in HSE06. The coupling narrows r²SCAN's least direct gap by 0.81 eV, to 1.66 eV, which the shift makes 2.08 eV. It narrows r²SCAN's band gap by 0.81 eV, and the same change turns the 2.89 eV in HSE06 into 2.08 eV.", "Some polarisation reaches 1 per μm at 2.08 eV, and at 2.22 eV all of them do, a spread of 0.14 eV. By axis, it is first reached at 2.22 eV across c and 2.08 eV along c.", "Up to 9 eV, the mean ε₂, smoothed by 0.1 eV, has peaks of 2.1 at 2.9 eV, 5.6 at 5.8 eV and 5.5 at 6.6 eV.", "Light of 589 nm lies above the direct gap, so the index there is the real part of a complex one, which we haven't tested and which can change fast with the wavelength. The mean index rises by 0.2221 from 656 to 486 nm, for an Abbe number of 6.1, which doesn't count, since the crystal absorbs at or near those wavelengths.", "Sunlight (AM1.5G) offers 12.8 mA/cm² above the band gap of 2.08 eV, of which a film 500 nm thick on a mirror, with no reflection at its front, absorbs 11.4. With only the radiative loss of a perfect absorber with that gap, a film's efficiency would be 18.7%.", "Without the coupling, by the same functional and shift, absorption would reach 1 per μm at 2.98 eV, which is 0.09 eV above its band gap of 2.89 eV; the spread between polarisations would be 0.42 eV; the index at 589 nm would be 2.15; the Abbe number would be 12.2; a film's efficiency would be 4.7%."]}, "run_times": {"this_property": ["r²SCAN single point, 2 runs (18 atoms): 16 s (32 k-points) and 21 s (75 k-points) on 4 vCPUs (Intel Xeon).", "r²SCAN single point with band energies (18 atoms, 32 k-points, bands at 24 k-points): 15 s on 16 vCPUs (Intel Xeon).", "r²SCAN single point with band energies (18 atoms, 32 k-points, bands at 3 k-points): 18 s on 4 vCPUs (Intel Xeon).", "HSE06 single point with band energies (18 atoms, 32 k-points, bands at 3 k-points): 56 s on 32 vCPUs (Intel Xeon).", "r²SCAN+SOC single point with band energies (18 atoms, 32 k-points, with a search for the band edges over many further k-points): 22 s on 16 vCPUs (Intel Xeon).", "r²SCAN+SOC single point with independent-particle optics (18 atoms, 48 k-points, 1,296-point k-mesh for the optics, 372 bands): 9.6 min on 16 vCPUs (AMD EPYC).", "r²SCAN single point with independent-particle optics (18 atoms, 48 k-points, 1,296-point k-mesh for the optics, 186 bands): 2.1 min on 16 vCPUs (Intel Xeon).", "r²SCAN single point with independent-particle optics (18 atoms, 48 k-points, 186 bands, k·p interpolation between the k-points): 2.7 min on 4 vCPUs (Intel Xeon).", "Together these used 4.0 vCPU-hours."]}}